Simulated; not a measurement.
{"formula": "NaBr", "space_group": "Fm-3m", "property": "the electronic and static permittivities, Born charges and optical vibrations at Γ", "method": {"name": "the dielectric response, starting from the crystal as relaxed in r²SCAN0", "program": "our DFT code", "run_in": "r²SCAN0", "as_run": ["Our DFT code calculated the response to a field and the vibrations at Γ by perturbation theory in r²SCAN0, for the relaxed crystal."], "by_quantity": ["birefringence: r²SCAN0, of the electrons alone, at long wavelengths; in size", "refractive index: r²SCAN0, of the electrons alone, at long wavelengths"], "in_general": "Perturbation theory gives the electronic permittivity and, except in most magnets, the Born charges. Where it can't take the ground state's functional, another stands in. Harmonic vibrations give the ions' part. Against measurements, r²SCAN's electronic permittivity was typically 5% off (HSE06's 2%), at worst 31% high or 66% low, and the top frequency 3%. Across 120 crystals, r²SCAN's static permittivity was typically 4% off below 20, and 21% above. Our DFT code gives the electrons' response and force constants. A repeat uses VASP. Our own scripts take slopes where runs give only forces or Berry phases, impose symmetry and sum rules, find the modes, and apply Gonze and Lee's formulas."}, "notes": ["Our DFT code calculated the response to a field and the vibrations at Γ by perturbation theory in r²SCAN0, for the relaxed crystal."], "structure": {"cell": {"a": 5.94}, "sites": [["Na", "4a", 0, 0, 0], ["Br", "4b", 0.5, 0.5, 0.5]], "relaxed_in": "r²SCAN0", "starting_structure": "a measured one from the Crystallography Open Database"}, "values": {"electronic_permittivity": 2.64, "static_permittivity": 6.0, "refractive_index": 1.624, "birefringence": 0, "lowest_optical_vibration_at_Γ_in_cm⁻¹": 138, "highest_vibration_at_Γ_without_the_longitudinal_shift_in_cm⁻¹": 138, "highest_vibration_at_Γ_with_the_longitudinal_shift_in_cm⁻¹": 209}, "notes_on_the_results": {"notes": ["Electronic permittivity ε∞, with the ions held: 2.64. Well below the gap and above the vibrations, the mean gives a refractive index of 1.624.", "Born charges in e, as means over directions: Na +1.11, Br −1.11.", "Static permittivity, with the ions free and the cell held: 6.04. The ions' part comes from the vibration at 138 cm⁻¹, whose kinetic energy is 78% Na and 22% Br.", "Optical vibrations at Γ, without the longitudinal shift, in cm⁻¹: 138* (×3). Those marked * are infrared-active. With the field that a long polar wave brings, the highest frequency in any direction is 209 cm⁻¹."]}, "run_times": {"this_calculation": ["Our DFT code, r²SCAN0 DFPT Γ-point phonons with their ground state (2 atoms, 6×6×6 k-mesh): 37 s on 16 vCPUs (Intel Xeon).", "Our DFT code, r²SCAN0 single point (2 atoms, 4×4×4 k-mesh): 5 s on 16 vCPUs (Intel Xeon).", "Our DFT code, r²SCAN0 DFPT permittivity and Born charges with their ground state, 2 runs (2 atoms): 5 s (4×4×4 k-mesh) and 11 s (6×6×6 k-mesh) on 16 vCPUs (Intel Xeon).", "Together these used 15 vCPU-minutes."]}}